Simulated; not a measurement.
{"formula": "Y3SbP", "space_group": "Pnma", "property": "plasma frequency and Fermi velocity", "method": {"name": "r²SCAN+rVV10", "program": "The DFT code and BoltzTraP2 26.3.1", "known_error": "In our tests on 28 metals, its plasma frequencies missed the measured ones by 13% in the median and were mostly too high, most of all in the magnets Fe and FeSn, at 1.7 and 2.6 times the measured."}, "notes": ["BoltzTraP2 interpolated the bands from 520 irreducible k-points. The sums over the Fermi surface are at 300 K, without spin–orbit coupling. The plasma frequency is Drude's, unscreened. All electrons are taken to have one mean free path λ, which isn't calculated. Correlations that make electrons heavier are left out.", "These are the figures of the magnetic order that is given, and can change much with that order."], "caution": "The crystal's structure or ground state is in some doubt; see the notes after the results.", "values": {"plasma_frequency_eV": 1.74, "rms_fermi_velocity_1e5_m_per_s": 2.32, "resistivity_times_mean_free_path_1e-16_ohm_m2": 40.0, "lowest_plasma_frequency_eV": 1.23, "highest_plasma_frequency_eV": 2.18, "resistivity_times_mean_free_path_along_best_axis_1e-16_ohm_m2": 28.4, "resistivity_times_mean_free_path_along_worst_axis_1e-16_ohm_m2": 73.8, "spin_polarisation_of_current_percent": -1}, "structure": {"cell": {"a": 8.386, "b": 4.186, "c": 14.715}, "sites": [["Y", "4c", 0.0225, 0.25, 0.11], ["Y", "4c", 0.1611, 0.25, 0.5196], ["Y", "4c", 0.3093, 0.25, 0.7839], ["Sb", "4c", 0.4102, 0.25, 0.1785], ["P", "4c", 0.1733, 0.25, 0.9454]], "relaxed_in": "r²SCAN+rVV10", "starting_structure": "a calculated one from the Alexandria database"}, "ground_state": {"method": "r²SCAN+rVV10", "program": "dft", "energy_above_hull_meV_per_atom": 42, "magnetic_order": "ferromagnetic", "kind_of_order_is_decided_in_this_method": false}, "notes_on_the_results": {"notes": ["The plasma frequency is 2.18 eV along b, 1.68 along a and 1.23 along c, with a root mean square of 1.74.", "The resistivity times λ is 28.4 × 10⁻¹⁶ Ω m² along b, 38.2 along a and 73.8 along c, with a harmonic mean of 40.0.", "The mean plasma frequency is 1.22 eV for the majority spin and 1.24 eV for the minority spin, which add in squares. In these sums the two spins have 0.26 and 0.30 states per eV and atom, with root-mean-square velocities of 2.40 and 2.25 × 10⁵ m/s. With one relaxation time, the current's spin polarisation is 1%, in favour of the minority spin.", "The remaining notes are on the crystal's structure and ground state.", "The magnetic order is undecided, since a rougher run with opposed spins, which are slight within the atomic spheres, ended near or below parallel spins and wasn't followed up. DFT often gives a metal weak moments that the real one lacks, so this one's may not be real."]}, "run_times": {"this_property": ["r²SCAN+rVV10 single point with band energies, 7 runs (20 atoms, 180 k-points, spin-polarised): from 72 s (bands at 40 k-points) to 3.1 min (bands at 320 k-points) on 16 vCPUs (AMD EPYC), summing to 14 min.", "BoltzTraP2, band interpolation and Boltzmann transport, 4 runs (20 atoms): from 3 s (23 bands, 40 irreducible k-points) to 5 s (24 bands, 520 irreducible k-points) on 4 vCPUs (AMD EPYC), summing to 14 s.", "Together these used 3.9 vCPU-hours."]}}